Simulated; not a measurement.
{"formula": "ScZr3Sb2", "space_group": "I4mm", "property": "relaxed structure and formation energy", "method": {"name": "r²SCAN", "program": "dft", "known_error": "On compounds other than oxides and halides in our tests, it missed measured formation enthalpies by 0.06 eV per atom and volumes by 1.6% on average."}, "notes": ["A learned potential took the relaxation's first steps, and DFT finished it. No distortion of lower symmetry was looked for, except any that an order of spins or orbitals brings, so the crystal may be unstable against one.", "The values with spin–orbit coupling rest on a further run, with no atom moved. All the others leave it out.", "The hull is built from a list of measured and predicted phases of these elements, in the same method. Most of those were relaxed by a learned potential and then loosely by DFT, which in a few left the potential's cell as it was.", "In our tests the cohesive energies of 22 transition metals missed by 0.4 eV per atom on average, and a compound carries its elements' errors in proportion.", "The states at the Fermi level are averaged over about 0.1 eV.", "A label such as Zr1 counts that element's sites, in the structure's order.", "Our list of phases has no other structure of this formula, so none was compared."], "structure": {"cell": {"a": 4.142, "c": 15.956}, "sites": [["Sc", "2a", 0, 0, 0], ["Zr", "2a", 0, 0, 0.3523], ["Zr", "4b", 0, 0.5, 0.1775], ["Sb", "2a", 0, 0, 0.5372], ["Sb", "2a", 0, 0, 0.8166]], "relaxed_in": "r²SCAN", "before_relaxation": {"source": "a calculated one, made by putting other elements into a structure from the Materials Project or the Crystallography Open Database and relaxing it with the learned potential PET-OMat", "space_group": "I4mm", "cell": {"a": 4.159, "c": 15.911}, "sites": [["Sc", "2a", 0, 0, 0], ["Zr", "2a", 0, 0, 0.3512], ["Zr", "4b", 0, 0.5, 0.1767], ["Sb", "2a", 0, 0, 0.5369], ["Sb", "2a", 0, 0, 0.8158]]}}, "values": {"formation_energy_eV_per_atom": -0.791, "energy_above_hull_meV_per_atom": 0, "cohesive_energy_eV_per_atom": 5.16, "band_gap_eV": 0.0, "states_at_fermi_level_per_eV_per_atom": 0.92, "unenhanced_sommerfeld_coefficient_mJ_per_K2_per_mol_of_atoms": 2.17, "density_g_per_cm3": 6.82, "volume_Å3_per_atom": 22.81, "magnetic_order": "none", "formation_energy_with_spin_orbit_eV_per_atom": -0.79, "band_gap_with_spin_orbit_eV": 0.0, "states_at_fermi_level_with_spin_orbit_per_eV_per_atom": 0.92, "dimensions_of_bonding": 3, "is_polar": true, "nearest_neighbours_Å": {"Sc–Sb": 2.93, "Zr–Zr": 2.93, "Zr–Sb": 2.95}, "neighbours": {"Sc": "5 Sb (1 at 2.93 and 4 at 2.99 Å) and 4 Zr at 3.51 Å", "Zr1": "5 Sb (1 at 2.95 and 4 at 2.98 Å) and 4 Zr at 3.47 Å", "Zr2": "6 Zr (4 at 2.93 and 2 at 3.47 Å), 4 Sb (2 at 3.04 and 2 at 3.05 Å) and 2 Sc at 3.51 Å [distorted cuboctahedron]", "Sb1": "5 Zr (1 at 2.95 and 4 at 3.05 Å) and 4 Sc at 2.99 Å", "Sb2": "1 Sc at 2.93 Å and 8 Zr (4 at 2.98 and 4 at 3.04 Å)"}, "lowest_mixture_of_other_formulas": [{"formula": "Zr2Sb", "space_group": "I4/mmm", "share_of_atoms": 0.5, "formation_energy_eV_per_atom": -0.745, "structure_is_from": "the Materials Project"}, {"formula": "ScZrSb", "space_group": "I4/mmm", "share_of_atoms": 0.5, "formation_energy_eV_per_atom": -0.836, "structure_is_by_analogy": true}], "energy_above_that_mixture_meV_per_atom": 0}, "notes_on_the_results": {"notes": ["The formation energy is relative to hcp Sc (ferromagnetic in r²SCAN, unlike the real metal; the moments lower it by about 40 meV per atom), ω-Zr (lower in r²SCAN than its usual form) and rhombohedral Sb.", "The relaxed crystal is itself among the listed phases, one from OQMD.", "No lower state came from starting with parallel or opposed spins."]}, "run_times": {"relaxation_and_ground_state": ["r²SCAN single point, 11 runs: from 6 s (6 atoms, 243 k-points, light settings) to 3.4 min (12 atoms, 144 k-points, spin-polarised, light settings) on 4 vCPUs (Intel Xeon), summing to 13 min.", "r²SCAN single point (12 atoms, 144 k-points, spin-polarised, light settings): 50 s on 16 vCPUs (Intel Xeon).", "r²SCAN relaxation, 2 runs (6 atoms, 400 k-points, spin-polarised, 5 steps): 40 to 57 s each on 16 vCPUs (Intel Xeon).", "r²SCAN single point with band energies (6 atoms, 400 k-points, bands at 172 k-points): 32 s on 4 vCPUs (Intel Xeon).", "r²SCAN single point with density of states (6 atoms, 147 k-points, 1,176-point k-mesh for the density of states): 13 s on 4 vCPUs (Intel Xeon).", "r²SCAN+SOC single point with density of states (6 atoms, 147 k-points, 1,176-point k-mesh for the density of states): 37 s on 16 vCPUs (Intel Xeon).", "Together these used 1.7 vCPU-hours."]}}